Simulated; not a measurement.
{"formula": "Sr2Pd3P3", "space_group": "Immm", "property": "optical response and colour of a metal", "method": {"name": "r²SCAN", "program": "dft", "known_error": "In our tests on 21 metals, its reflectance near 633 nm missed the measured one by 4 percentage points in the median, but by 19 to 28 in copper, TiN and AuAl₂, and in an earlier test by 38 in VN."}, "notes": ["The spectrum is that of independent particles, without local fields or spin–orbit coupling. The free electrons' damping isn't calculated, but taken as 0.1 eV. The transitions between bands are smeared by 0.1 eV, and their lifetimes, which would smooth peaks and dips, are left out.", "A reflectance is a flat surface's at normal incidence, and the colour is that of its mirror reflection in daylight. They and ε are means over polarisations. The film is free-standing and has that mean ε, and the sunlight is AM1.5G. The sphere is far smaller than the wavelength, and a value for a range is a mean over photon energy. The dip is the lowest clear local minimum from 390 to 750 nm, and its place is only rough.", "The lowest plasmon is taken as the first energy at which ε₁ rises through zero with an ε₂ under 2, or under 5 if that zero is sharp. The strongest peak of energy loss can lie far higher. Over 8 eV ε₁ often grazes zero, so the plasmon can be many eV wide, and another zero could have counted. Its energy hasn't been tested against measurement.", "The remaining notes are on the crystal's structure and ground state.", "A measured crystal that otherwise matches it is reported with a distortion to a lower symmetry, which the calculated one lacks."], "structure": {"cell": {"a": 4.201, "b": 4.242, "c": 34.35}, "sites": [["Sr", "4i", 0, 0, 0.1775], ["Sr", "4j", 0.5, 0, 0.0727], ["Pd", "2a", 0, 0, 0], ["Pd", "2c", 0.5, 0.5, 0], ["Pd", "4j", 0.5, 0, 0.2507], ["Pd", "4j", 0.5, 0, 0.3899], ["P", "4i", 0, 0, 0.2887], ["P", "4i", 0, 0, 0.3544], ["P", "4j", 0.5, 0, 0.46]], "relaxed_in": "r²SCAN", "starting_structure": "a measured one from the Crystallography Open Database"}, "values": {"unscreened_plasma_energy_of_free_electrons_eV": 3.14, "least_unscreened_plasma_energy_over_polarisations_eV": 2.01, "polarisation_of_plasmon_and_onset": "along a", "lowest_plasmon_eV": 14.52, "interband_onset_eV": null, "reflectance_percent": {"450 nm": 36, "550 nm": 35, "633 nm": 39, "650 nm": 40}, "permittivity_at_633_nm": {"ε1": 1.3, "ε2": 9.9}, "dip_in_reflectance": {"wavelength_nm": 550, "reflectance_percent": 35}, "interband_ε2": {"0.5 eV": 32, "0.75 eV": 28, "1 eV": 19, "1.25 eV": 13, "1.5 eV": 13, "2 eV": 9.6, "3 eV": 8.4, "5 eV": 6.2}, "colour_CIELAB": {"L*": 66, "a*": 4, "b*": 0, "C*": 4}, "sunlight_absorbed_by_an_opaque_piece_percent": 55, "daylight_through_a_10_nm_film_percent": 44, "width_of_hyperbolic_range_eV": 0.0, "absorption_of_a_small_sphere_in_water_um2_per_um3": {"400 to 700 nm": 17, "700 to 1350 nm": 9.9}, "mean_interband_ε2_from_800_to_2500_nm": 20}, "ground_state": {"method": "r²SCAN", "program": "dft", "energy_above_hull_meV_per_atom": 0, "magnetic_order": "none"}, "notes_on_the_results": {"notes": ["The free electrons' plasma energy is 3.14 eV (3.7 along a, 3.4 along b and 2.0 along c). The plasmon is given for light polarised along a, where the crystal conducts best. That polarisation's ε₁ first rises through zero at 1.19 eV, but with an ε₂ of 13 that is too damped to count as a plasmon. The lowest zero that is sharp, or has little loss, is the plasmon at 14.52 eV.", "For light polarised along a, the ε₂ of the transitions between bands is already over 1 at 0.3 eV, the lowest energy that is looked at, so no onset is given. A clear window, in which it stays under 1 just above the plasmon, is looked for only where the plasmon lies under 5 eV.", "At 633 nm, by axis, ε is 1.8 + 10i along a, 5.0 + 5.9i along b and −2.7 + 14i along c. Depending on the polarisation, it reflects 39% along a, 27% along b and 52% along c, a contrast of 25 points.", "The absorption of a small sphere of it in water has no strong, clear peak between 0.5 and 5 eV, but rises to 45 μm² per μm³ by 5 eV. The sphere's plasmon needs ε₁ near −3.5 and a small ε₂.", "From 2.57 eV to 3.45 eV, ε₁ is negative for one polarisation and positive for another, and that is the widest of several such stretches. But to count as hyperbolic it has to be larger in size than ε₂ in both, and no such range is 0.05 eV wide. Within that stretch it comes nearest at 3.16 eV, where ε is 3.1 + 7.2i along a, 8.6 + 11i along b and −3.9 + 7.3i along c.", "The remaining notes are on the crystal's structure and ground state.", "The crystal's relaxation began in space group Pmmm with 32 atoms in the primitive cell, and ended within 0.03 Å of the higher symmetry of space group Immm."]}, "run_times": {"this_property": ["r²SCAN single point with independent-particle optics (16 atoms, 192 k-points, 96-point k-mesh for the optics, 230 bands, k·p interpolation between the k-points): 3.6 min on 4 vCPUs (AMD EPYC)."]}}